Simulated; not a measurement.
{"formula": "ScHfWO6", "space_group": "P4_2nm", "property": "orbital make-up of the electronic states", "method": {"name": "r²SCAN+U (U = 3 eV on W), with Löwdin's projections of the states", "program": "our DFT code", "known_error": "In our tests on eleven compounds of Cr to Ni, VASP's U, which acts on other orbitals than our DFT code's, gave the d states 1 to 9 points more of the valence edge, in one made the lowest empty state another band's, and moved the d states' centre up by up to 0.4 eV and the anion's p down by up to 0.6 in the five where those were compared, while another choice of orbitals often changes a share by 10 to 60% of itself."}, "notes": ["Our DFT code projects the states on free atoms' orbitals, made orthogonal by Löwdin's method, and our own script averages over energy, so counts and shares are approximate.", "A shell's centre is the mean energy of the middle 80% of its filled states, over all its element's atoms, and its marks are the means around their 10% and 90% points. Its count includes its share of the bonds, so a formally empty shell has one too.", "What a shell has below the lowest energy that is counted, as in the 2s bands of N, O and F, is left out, so its count can be short.", "Energies are from the valence-band top, and states are counted down to −12 eV. A shell may have gaps between its marks, so its centre is a mean and needn't be a level. Weight in a distant band can pull a mark far out, and the centre too.", "The U lowers the filled states of the shell that it acts on and raises the empty ones, so these figures depend on its size.", "The shares of the highest filled and the lowest empty state are means over any states that are degenerate with them. Those within 0.3 eV can differ, since a flatter band nearby can outweigh that state.", "The rest of the states lies in shells that aren't named, such as most elements' outer s, or in no orbital, as between the atoms. Most metals' empty p shells aren't projected on, so their neighbours' counts and shares take in part of that weight.", "The d shell of Sc is wide enough to take in part of the neighbours' states, so its weight in the filled states can be too high.", "These states are calculated without spin–orbit coupling, which would split Hf 5d and W 5d.", "The remaining notes are on the crystal's structure and ground state.", "The gap in r²SCAN+U may be too narrow, but a U on Mo or W can also open a gap in a crystal that is really a metal.", "The magnetic orders were compared without spin–orbit coupling, which is strong on W, and can change which is lowest.", "r²SCAN+U can choose the wrong magnetic order, or give one to a crystal that really has none.", "A U can give moments to a compound with one d electron that really has none, as it does the metal SrVO₃, and VO₂, whose ions really pair."], "caution": "The crystal's structure or ground state is in some doubt; see the notes after the results.", "structure": {"cell": {"a": 4.743, "c": 9.585}, "sites": [["Sc", "2a", 0, 0, 0], ["Hf", "2a", 0, 0, 0.3393], ["W", "2a", 0, 0, 0.67], ["O", "4c", 0.1912, 0.1912, 0.5079], ["O", "4c", 0.1934, 0.1934, 0.8303], ["O", "4c", 0.2123, 0.2123, 0.1732]], "relaxed_in": "r²SCAN+U (U = 3 eV on W)", "starting_structure": "a calculated one from the Alexandria database"}, "values": {"filled_shells": {"Sc 3d": {"electrons_per_atom": 1.1, "centre_eV": -4.36, "lower_mark_eV": -6.2, "upper_mark_eV": -2.6}, "Hf 5d": {"electrons_per_atom": 1.6, "centre_eV": -4.87, "lower_mark_eV": -6.4, "upper_mark_eV": -2.9}, "W 5d": {"electrons_per_atom": 3.2, "centre_eV": -4.76, "lower_mark_eV": -6.7, "upper_mark_eV": -0.1}, "O 2p": {"electrons_per_atom": 4.9, "centre_eV": -3.9, "lower_mark_eV": -6.1, "upper_mark_eV": -2.2}}, "shares_within_0.3_eV_of_the_valence_band_top_percent": {"W 5d": 56, "O 2p": 36, "Sc 3d": 2, "Hf 5d": 2, "the rest": 4}, "shares_within_0.3_eV_of_the_conduction_band_bottom_percent": {"W 5d": 63, "O 2p": 17, "Hf 5d": 10, "Sc 3d": 8, "the rest": 3}, "shares_of_the_highest_filled_state_percent": {"W 5d": 55, "O 2p": 39, "Sc 3d": 1, "Hf 5d": 1, "the rest": 5}, "shares_of_the_lowest_empty_state_percent": {"W 5d": 62, "Hf 5d": 14, "O 2p": 13, "Sc 3d": 10, "the rest": 1}}, "ground_state": {"method": "r²SCAN+U", "program": "our DFT code", "energy_above_hull_meV_per_atom": 33, "magnetic_order": "antiferromagnetic"}, "notes_on_the_results": {"notes": ["The remaining notes are on the crystal's structure and ground state.", "The electrons with a U may settle in several states, and this is the lowest that a search found in this cell."]}, "run_times": {"this_property": ["Our DFT code, r²SCAN+U single point with density of states (36 atoms, 54 k-points, 432-point k-mesh for the density of states, spin-polarised): 8.8 min on 16 vCPUs (AMD EPYC)."]}}